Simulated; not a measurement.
{"material": "amorphous SiO₂/largely crystalline HfO₂ with an oxide layer of 75% Be and 25% Ce", "family": "dipole layers between amorphous silica and largely crystalline hafnia", "design": {"dopant": "Be", "codopant": "Ce", "share": 25}, "added_cations_1e14_per_cm2": {"Be": 5.44, "Ce": 1.81}, "method": "Learned potentials made this structure. NEP89 quenched the two films, and PET-MAD relaxed them, and then, with every mass set to 25 u, melted the middle of the stack at 5000 K, held it at 3200 K for 4.5 ps, cooled it to 1400 K in 9 ps and then to 100 K, and relaxed it. r²SCAN at 500 eV (PAW, Γ point, dipole correction) then relaxed it for up to 12 steps, towards 0.12 eV/Å. Atoms tagged 0 stayed where the potentials put them, and those tagged 2 moved as one body. The undoped stacks' and crystalline oxides' values were calculated beforehand in the DFT code, with the same PAW files. A threshold shift is the vacuum step of a blank, which is the same stack with a layer of HfO₂, less this stack's.", "check_against_measurements": "This method missed its check: for six elements, differences between mean shifts were 0.32 V off, where 0.25 was allowed and predicting no change gives 0.44. That supports a large change's direction, and not its size. The other quantities are unchecked. No measured shift was compared for Be. No measured shift was compared for Ce.", "limits": "There is no silicon channel, gate metal or fixed charge, and the layer was put at the interface by hand. The potentials have no explicit long-range electrostatics. PET-MAD's energies favour large dipoles more than r²SCAN's do, so it probably exaggerates differences between layers. The slab's free faces can set its gap. The melt's height is fixed by an assumed volume for each oxide, which the added thickness mostly repeats.", "note": "This is one small glass. Its step scatters from glass to glass by 0.6 to 1.2 V, depending on the layer, so only the mean of many is a prediction. A state's shares are as the DFT code divides it among the atoms, and another division would give other shares.", "zero_of_the_shifts": "The blank only adds HfO₂ to HfO₂, which should shift nothing, yet its vacuum step lies 0.26 ± 0.05 V from that of the stack with no layer, for an unknown cause. So the zero of these shifts is unsure by about that much, and those from the blank were mostly more negative than the measured ones. This layer's mean shift is negative from the blank and positive from the stack with no layer, so the calculation doesn't show which way it moves a threshold.", "threshold_shift_of_all_cells_V": {"mean": -0.1, "standard_error": 0.067, "cells": 124, "mean_from_the_stack_with_no_layer": 0.153}, "r2SCAN": {"vacuum_step_hafnia_less_silica_eV": -1.484, "slab_gap_eV": 0.756, "highest_filled_state_shares": {"O": 0.92, "Si": 0.03, "Hf": 0.01, "Be": 0.03, "Ce": 0.01}, "lowest_empty_state_shares": {"O": 0.03, "Si": 0.0, "Hf": 0.0, "Be": 0.0, "Ce": 0.97}, "threshold_shift_V": 0.518, "largest_force_left_eV_per_angstrom": 0.07, "dopants": {"Be": {"effective_coordination_number": 3.14, "oxygen_bond_angstrom": 1.559, "share_of_its_oxygens_on_Si": 0.69, "share_of_its_oxygens_on_Hf": 0.25}, "Ce": {"effective_coordination_number": 3.62, "oxygen_bond_angstrom": 2.185, "share_of_its_oxygens_on_Si": 0.44, "share_of_its_oxygens_on_Hf": 0.78}}, "Si_O_Si_bridges": 38, "oxygens_on_one_Si": 20, "O_O_bonds": 0}, "HSE06_on_that_structure": {"vacuum_step_hafnia_less_silica_eV": -1.567, "slab_gap_eV": 2.198}, "structure_from_the_learned_potentials": {"cell_angstrom": [10.5, 10.5, 28.0], "elements": "O Si Si Si O O O Si O O O O O O O Si O O Si Si O O Si O O Si O O Si O Si O Si O Si O O O Si O O O O O Si Si O O O Si O O O O Si O O Si O O O O O Si O Si O Si Si Si O O O O Hf O O O Hf Hf O Hf O Hf Hf O O Hf O O O O Hf O O O O Hf Hf O O O Hf O O Hf O O O O Hf O Hf Hf O O Hf Hf Hf O O O O O O O O O Hf O O Hf Hf Hf Hf O O O O Hf O O O O O Be O O O O Be Ce Be Be Be O Ce O Be O O O", "tags": "000101011001010100111011011100010111100000010000100101010111101011000101121212111112222212121112122222221121222112121211212212111121221211222111111111111111111111", "positions_angstrom": [[7.743, 0.365, 5.514], [9.655, 6.299, 8.133], [7.18, 1.645, 6.389], [6.657, 5.164, 12.731], [1.966, 5.513, 5.716], [2.485, 3.356, 9.621], [10.245, 7.582, 7.348], [2.804, 9.707, 10.204], [2.369, 0.752, 10.664], [6.762, 8.245, 5.32], [7.498, 1.3, 7.967], [9.28, 3.499, 14.988], [8.402, 5.485, 7.482], [6.135, 9.114, 12.305], [0.429, 5.288, 8.055], [9.486, 2.205, 15.855], [3.124, 0.401, 6.741], [3.268, 7.054, 7.479], [9.871, 8.504, 13.421], [2.588, 3.612, 13.979], [2.703, 5.912, 11.143], [9.973, 4.476, 5.763], [4.283, 6.138, 11.167], [4.186, 7.371, 12.382], [5.882, 6.712, 7.307], [9.293, 6.288, 11.227], [6.332, 6.127, 14.002], [7.064, 10.132, 10.095], [1.796, 0.036, 7.61], [5.55, 1.588, 6.19], [4.544, 6.226, 8.065], [0.386, 5.771, 17.234], [3.195, 3.532, 8.157], [9.175, 6.688, 9.634], [0.249, 2.954, 12.231], [9.218, 3.236, 12.441], [6.997, 0.599, 14.998], [1.057, 1.199, 8.505], [6.973, 10.341, 8.516], [4.412, 6.795, 5.18], [4.245, 4.676, 7.683], [9.366, 8.758, 5.328], [4.045, 2.17, 8.266], [2.163, 8.646, 11.17], [7.913, 9.271, 5.909], [8.308, 4.665, 6.085], [7.144, 5.593, 5.281], [2.264, 9.379, 8.656], [5.301, 6.142, 16.643], [2.872, 6.86, 5.901], [5.365, 10.351, 8.158], [4.747, 6.504, 9.654], [7.734, 9.245, 7.558], [4.431, 9.757, 10.437], [6.051, 6.814, 5.695], [0.376, 2.488, 10.696], [7.751, 3.126, 6.059], [5.816, 10.223, 11.147], [8.827, 9.134, 16.736], [5.089, 8.233, 14.675], [8.486, 9.112, 14.014], [1.903, 3.441, 7.145], [9.504, 7.628, 12.137], [0.908, 4.65, 6.622], [0.033, 5.324, 11.382], [4.827, 8.724, 13.164], [0.64, 10.018, 6.639], [0.274, 8.526, 6.148], [4.538, 0.976, 7.308], [1.608, 1.967, 9.845], [1.712, 7.989, 5.51], [6.92, 3.683, 13.431], [0.802, 9.094, 17.14], [2.048, 5.75, 20.998], [9.481, 2.39, 18.793], [10.021, 2.255, 20.792], [5.925, 7.426, 19.216], [2.049, 9.251, 21.001], [4.634, 2.134, 18.583], [4.777, 5.865, 18.598], [8.556, 0.443, 18.735], [9.396, 5.839, 18.687], [1.568, 6.734, 13.097], [3.514, 9.25, 22.399], [6.179, 0.507, 21.297], [7.294, 2.258, 20.999], [4.766, 5.756, 20.815], [6.179, 7.505, 21.297], [0.239, 2.278, 17.003], [4.809, 0.504, 22.771], [1.561, 3.995, 12.722], [7.625, 4.007, 22.815], [9.722, 9.237, 18.707], [5.413, 3.984, 19.0], [8.494, 4.075, 18.973], [7.291, 9.256, 21.002], [3.328, 2.164, 13.75], [3.514, 2.249, 22.399], [8.771, 2.255, 22.379], [10.063, 7.505, 22.746], [7.623, 0.508, 22.814], [10.02, 5.754, 20.792], [3.513, 5.75, 22.396], [4.766, 9.255, 20.816], [5.949, 0.557, 19.118], [1.842, 0.654, 17.438], [2.366, 7.499, 22.815], [9.582, 0.76, 15.17], [2.366, 4.0, 22.815], [4.81, 7.501, 22.772], [0.934, 0.5, 21.28], [0.589, 3.839, 19.124], [1.829, 7.236, 17.547], [0.934, 4.0, 21.277], [2.1, 0.33, 15.538], [2.366, 0.5, 22.82], [4.387, 6.332, 14.928], [8.771, 5.754, 22.379], [1.537, 4.047, 17.306], [3.84, 4.648, 14.035], [10.065, 4.002, 22.748], [0.715, 7.524, 19.193], [10.062, 0.505, 22.747], [4.81, 4.004, 22.773], [3.51, 0.115, 18.341], [4.767, 2.257, 20.816], [8.652, 7.63, 19.064], [0.764, 1.764, 13.183], [4.927, 9.177, 18.707], [2.499, 7.025, 15.559], [2.049, 2.249, 21.001], [2.0, 0.335, 13.603], [0.934, 7.501, 21.277], [8.77, 9.254, 22.379], [7.078, 0.566, 17.173], [7.293, 5.755, 21.0], [8.212, 6.182, 16.918], [3.548, 7.762, 18.369], [7.624, 7.504, 22.814], [6.179, 4.006, 21.298], [10.019, 9.255, 20.792], [10.424, 7.772, 14.88], [6.138, 9.242, 17.121], [2.913, 5.368, 17.934], [5.342, 5.077, 11.747], [2.377, 7.384, 11.945], [1.815, 3.788, 15.366], [0.57, 9.534, 13.209], [5.792, 1.16, 11.909], [2.794, 2.489, 17.826], [10.191, 8.878, 16.031], [5.554, 1.824, 13.892], [8.385, 0.013, 14.586], [8.506, 3.505, 13.687], [1.336, 7.098, 14.52], [7.877, 5.668, 11.801], [7.31, 7.56, 15.93], [5.531, 1.826, 16.865], [1.401, 5.479, 12.062], [0.642, 0.499, 19.102], [8.299, 2.217, 16.992], [3.856, 10.001, 13.258]]}, "structure_after_r2SCAN": {"cell_angstrom": [10.5, 10.5, 28.0], "elements": "O Si Si Si O O O Si O O O O O O O Si O O Si Si O O Si O O Si O O Si O Si O Si O Si O O O Si O O O O O Si Si O O O Si O O O O Si O O Si O O O O O Si O Si O Si Si Si O O O O Hf O O O Hf Hf O Hf O Hf Hf O O Hf O O O O Hf O O O O Hf Hf O O O Hf O O Hf O O O O Hf O Hf Hf O O Hf Hf Hf O O O O O O O O O Hf O O Hf Hf Hf Hf O O O O Hf O O O O O Be O O O O Be Ce Be Be Be O Ce O Be O O O", "tags": "000101011001010100111011011100010111100000010000100101010111101011000101121212111112222212121112122222221121222112121211212212111121221211222111111111111111111111", "positions_angstrom": [[7.743, 0.365, 5.514], [9.655, 6.299, 8.133], [7.18, 1.645, 6.389], [6.415, 4.974, 12.655], [1.966, 5.513, 5.716], [2.475, 3.35, 9.622], [10.245, 7.582, 7.348], [2.741, 9.723, 10.208], [2.314, 0.767, 10.684], [6.762, 8.245, 5.32], [7.498, 1.3, 7.967], [8.89, 3.252, 14.929], [8.402, 5.485, 7.482], [5.976, 8.972, 12.267], [0.429, 5.288, 8.055], [9.059, 1.877, 15.665], [3.124, 0.401, 6.741], [3.268, 7.054, 7.479], [9.534, 8.324, 13.32], [2.352, 3.381, 13.89], [2.524, 5.921, 10.988], [9.973, 4.476, 5.763], [4.117, 6.08, 11.098], [4.014, 7.282, 12.316], [5.882, 6.712, 7.307], [9.083, 6.09, 11.165], [6.068, 5.917, 13.938], [7.01, 10.09, 10.102], [1.796, 0.036, 7.61], [5.55, 1.588, 6.19], [4.544, 6.226, 8.065], [-0.059, 5.385, 17.052], [3.195, 3.532, 8.157], [9.092, 6.615, 9.613], [0.07, 2.887, 12.13], [9.038, 3.118, 12.362], [6.54, 0.211, 14.9], [1.057, 1.199, 8.505], [6.973, 10.341, 8.516], [4.412, 6.795, 5.18], [4.245, 4.676, 7.683], [9.366, 8.758, 5.328], [4.045, 2.17, 8.266], [2.06, 8.755, 11.273], [7.913, 9.271, 5.909], [8.308, 4.665, 6.085], [7.144, 5.593, 5.281], [2.264, 9.379, 8.656], [4.881, 5.861, 16.537], [2.872, 6.86, 5.901], [5.365, 10.351, 8.158], [4.701, 6.511, 9.652], [7.734, 9.245, 7.558], [4.356, 9.708, 10.396], [6.051, 6.814, 5.695], [0.268, 2.471, 10.59], [7.751, 3.126, 6.059], [5.74, 10.121, 11.131], [8.446, 8.958, 16.532], [4.854, 8.01, 14.631], [8.107, 8.772, 13.922], [1.903, 3.441, 7.145], [9.278, 7.423, 12.052], [0.908, 4.65, 6.622], [-0.15, 5.152, 11.344], [4.672, 8.604, 13.146], [0.64, 10.018, 6.639], [0.274, 8.526, 6.148], [4.538, 0.976, 7.308], [1.569, 1.984, 9.832], [1.712, 7.989, 5.51], [6.662, 3.477, 13.314], [0.387, 8.748, 17.027], [1.438, 5.345, 20.84], [8.998, 1.995, 18.617], [9.411, 1.85, 20.634], [5.409, 7.029, 19.074], [1.439, 8.846, 20.843], [4.122, 1.747, 18.423], [4.27, 5.472, 18.46], [8.019, 0.065, 18.647], [8.923, 5.423, 18.47], [1.44, 6.64, 12.992], [2.904, 8.844, 22.241], [5.569, 0.101, 21.139], [6.684, 1.853, 20.841], [4.156, 5.351, 20.657], [5.569, 7.099, 21.139], [-0.2, 1.891, 16.817], [4.199, 0.098, 22.613], [1.418, 3.885, 12.616], [7.015, 3.601, 22.658], [9.228, 8.878, 18.531], [4.893, 3.587, 18.872], [7.997, 3.671, 18.766], [6.681, 8.851, 20.844], [3.078, 1.927, 13.664], [2.904, 1.844, 22.241], [8.161, 1.85, 22.222], [9.453, 7.1, 22.588], [7.013, 0.102, 22.656], [9.41, 5.349, 20.634], [2.903, 5.345, 22.239], [4.156, 8.85, 20.658], [5.405, 0.166, 18.972], [1.356, 0.26, 17.23], [1.756, 7.094, 22.657], [9.137, 0.53, 14.83], [1.756, 3.595, 22.657], [4.2, 7.096, 22.614], [0.324, 0.095, 21.122], [0.062, 3.465, 18.958], [1.353, 6.844, 17.426], [0.324, 3.594, 21.119], [1.647, 0.014, 15.312], [1.756, 0.094, 22.662], [4.049, 6.136, 14.808], [8.161, 5.348, 22.221], [1.07, 3.657, 17.149], [3.63, 4.374, 14.011], [9.455, 3.596, 22.59], [0.125, 7.118, 19.024], [9.452, 0.099, 22.589], [4.2, 3.598, 22.615], [3.031, -0.298, 18.086], [4.157, 1.851, 20.658], [8.091, 7.25, 18.597], [0.592, 1.649, 13.044], [4.41, 8.78, 18.563], [2.167, 6.779, 15.492], [1.439, 1.843, 20.843], [1.704, 0.093, 13.357], [0.324, 7.096, 21.119], [8.16, 8.849, 22.221], [6.598, 0.183, 17.085], [6.683, 5.35, 20.842], [7.818, 5.6, 16.653], [3.024, 7.351, 18.331], [7.014, 7.099, 22.656], [5.569, 3.6, 21.14], [9.409, 8.849, 20.634], [10.163, 7.586, 14.733], [5.725, 8.846, 17.048], [2.426, 4.984, 17.79], [5.086, 4.938, 11.684], [2.216, 7.352, 11.853], [1.514, 3.498, 15.24], [0.152, 9.423, 13.052], [5.672, 1.031, 11.941], [2.292, 2.098, 17.71], [9.83, 8.633, 15.876], [5.242, 1.617, 13.905], [7.946, -0.333, 14.473], [8.233, 3.288, 13.568], [1.075, 6.944, 14.402], [7.651, 5.474, 11.721], [6.978, 7.192, 15.963], [5.077, 1.492, 16.714], [1.252, 5.389, 11.947], [0.116, 0.129, 18.923], [7.87, 1.772, 16.797], [3.718, 9.897, 13.277]]}, "run_times": ["melt and quench of 2 cells with the learned potential PET-MAD, 64 runs (162 atoms): 1,854 to 4,591 s each on 4 vCPUs (AMD EPYC, Intel Xeon).", "r²SCAN relaxation, 128 runs (162 atoms): 320 to 6,192 s each on 16 vCPUs (AMD EPYC, Intel Xeon).", "HSE06 single point, 4 runs (162 atoms): 455 to 1,738 s each on 16 vCPUs (AMD EPYC, Intel Xeon)."]}